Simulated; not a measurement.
{"material": "NbPd₃ on H-terminated diamond(110)", "family": "contacts to diamond", "design": {"semiconductor": "diamond", "face": "(110)", "contact": "NbPd3", "termination": "H"}, "name": "NbPd₃ on H-terminated diamond(110)", "semiconductor": "diamond", "semiconductor_face": "(110)", "contact": "NbPd3", "contact_structure": "relaxed from COD 1538101", "contact_space_group": "I4/mmm", "spin": "none, so any magnetic order is left out", "terminating_element": "H", "segregated_element": null, "method": "Periodic cells of alternating semiconductor and contact, each with two interfaces and its own orientation of the contact, which takes the strain. The learned potential PET-MAD chose each cell's endings and arrangement. Our DFT code then relaxed all but the semiconductor's middle in r²SCAN (PAW, 480 eV). A barrier joins r²SCAN's Fermi level to the bulk's HSE06 band edges through the electrostatic potential in that middle, with spin–orbit coupling in the valence edge. It and the interface energy are means of the cell's two interfaces. The interface energy is against the bulk semiconductor and the strained contact, whose strain energy is the learned potential's, at the chemical potentials given, which are in the middle of any range that is left free, and against the pure element for any added atoms. That with no reservoir has each cell at the potentials that favour it least, of those that the two crystals allow. A relaxation has settled once its forces are under 0.12 eV/Å and the next step promises under 0.03 eV, or once they are under 0.35 eV/Å and two steps have gained under 0.03 eV.", "check_against_measurements": {"summary": "This method failed its comparison with measurements on such contacts. Against published hole barriers of 38 contacts on bare or terminated diamond, it was 0.62 eV off (root mean square), and 0.31 eV too high on average. The difference between two contacts or terminations was 0.66 eV off, which ties with the 0.67 eV of predicting none. Compounds and interface energies are unchecked. That comparison came before terminated faces were made to keep their order, and a rerun of most of those cases was no better. The calculated gap is 5.30 eV, against a measured 5.47 (as quoted by Baumann and Nemanich, Journal of Applied Physics 83, 2072, 1998). So these values are this method's, and aren't known to be a real contact's.", "properties": {}}, "notes": ["every interface is clean and at 0 K; the search lets the outer 3 to 4 Å of each crystal mix, which for a reactive metal can take up most or all of the contact, as that may be only 11 Å thick", "the search is short and can miss the lowest arrangement, and the barriers have no image lowering or band bending", "the k-mesh is shifted to leave out the zone's centre, so states at a band's very edge aren't sampled; a negative barrier means that the Fermi level lies in the band, and its size is rough", "VASP supplied the band edges' small steps from the k-mesh to the true extrema, and the spin–orbit shift", "each face has one terminating atom for each of its outer atoms, and the search favoured arrangements that keep that layer on it under the contact"], "caution": "Some of these results are doubtful; see the notes after them.", "electron_barrier_eV": 4.83, "hole_barrier_eV": 0.47, "hse06_band_gap_eV": 5.3, "interface_energy_J_per_m2": 0.8, "interface_energy_with_no_reservoir_J_per_m2": 1.13, "values_are": "means over the cells", "cells_without_a_result": 0, "barrier_standard_error_eV": 0.07, "barrier_standard_error_is": "from the 0.14 eV by which such a contact's cells usually scatter", "chemical_potentials_against_the_elements_eV": {"C": 0.0, "Nb": -0.89, "Pd": -0.3}, "cells": [{"contact_face": "(101)", "contact_strains_percent": [3.6, -0.6], "area_angstrom2": 53.8, "formula": "C192H24Nb9Pd36", "electron_barrier_eV": 4.83, "hole_barrier_eV": 0.46, "interface_energy_J_per_m2": 0.77, "k_mesh": [6, 4, 1], "largest_force_eV_per_angstrom": 0.277, "relaxation_settled": true, "thickest_mixed_layer_angstrom": 0.0, "contact_atoms": 45, "contact_atoms_over_3.6_angstrom_from_the_semiconductors": 39, "structure_from_the_learned_potential": {"lattice_angstrom": [[5.035, 0.0, 0.0], [0.0, 10.682, 0.0], [-0.666, -5.181, 36.725]], "species": ["Nb", "Nb", "Nb", "Pd", "Pd", "Pd", "Pd", "Pd", "Pd", "Pd", "Pd", "Pd", "H", "H", "H", "H", "H", "H", "H", "H", "H", "H", "H", "H", "C", "C", "C", "C", "C", "C", "C", "C", "C", "C", "C", "C", "C", "C", "C", "C", "C", "C", "C", "C", "C", "C", "C", "C", "C", "C", "C", "C", "C", "C", "C", "C", "C", "C", "C", "C", "C", "C", "C", "C", "C", "C", "C", "C", "C", "C", "C", "C", "C", "C", "C", "C", "C", "C", "C", "C", "C", "C", "C", "C", "C", "C", "C", "C", "C", "C", "C", "C", "C", "C", "C", "C", "C", "C", "C", "C", "C", "C", "C", "C", "C", "C", "C", "C", "C", "C", "C", "C", "C", "C", "C", "C", "C", "C", "C", "C", "C", "C", "C", "C", "C", "C", "C", "C", "C", "C", "C", "C", "C", "C", "C", "C", "C", "C", "C", "C", "C", "C", "C", "C", "C", "C", "C", "C", "C", "C", "C", "C", "C", "C", "C", "C", "C", "C", "C", "C", "C", "C", "C", "C", "C", "C", "C", "C", "C", "C", "C", "C", "C", "C", "C", "C", "C", "C", "C", "C", "C", "C", "C", "C", "C", "C", "C", "C", "C", "C", "C", "C", "C", "C", "C", "C", "C", "C", "C", "C", "C", "C", "C", "C", "C", "C", "C", "C", "C", "C", "C", "C", "C", "C", "C", "C", "H", "H", "H", "H", "H", "H", "H", "H", "H", "H", "H", "H", "Pd", "Pd", "Pd", "Pd", "Pd", "Pd", "Pd", "Pd", "Pd", "Nb", "Nb", "Nb", "Pd", "Pd", "Pd", "Pd", "Pd", "Pd", "Pd", "Pd", "Pd", "Nb", "Nb", "Nb", "Pd", "Pd", "Pd", "Pd", "Pd", "Pd", "Pd", "Pd", "Pd"], "cartesian_positions_angstrom": [[2.522, 2.837, -14.801], [4.205, 6.402, -14.798], [0.847, 9.962, -14.795], [5.095, 3.892, -14.069], [1.732, 7.447, -14.065], [3.416, 0.326, -14.063], [2.598, 4.963, -13.172], [0.926, 1.404, -13.157], [4.284, 8.524, -13.157], [3.437, 2.464, -12.469], [1.756, 9.578, -12.461], [5.098, 6.018, -12.458], [2.516, 6.799, -10.342], [3.787, 4.77, -10.332], [1.25, 8.326, -10.335], [1.264, 4.766, -10.328], [5.026, 6.817, -10.324], [2.51, 3.245, -10.33], [0.01, 10.36, -10.337], [3.783, 8.325, -10.331], [0.002, 3.23, -10.34], [3.778, 1.206, -10.335], [2.509, 10.363, -10.331], [1.268, 1.209, -10.325], [1.258, 5.358, -9.406], [2.516, 6.215, -9.413], [3.777, 5.359, -9.407], [3.778, 8.918, -9.41], [0.002, 2.652, -9.407], [5.035, 9.771, -9.411], [3.777, 1.799, -9.408], [1.256, 8.917, -9.407], [2.516, 2.652, -9.402], [1.26, 1.803, -9.404], [5.037, 6.208, -9.397], [2.515, 9.766, -9.403], [2.518, 7.126, -8.182], [1.258, 4.446, -8.178], [5.034, 7.128, -8.174], [-0.001, 3.562, -8.177], [3.776, 8.011, -8.177], [2.518, 3.564, -8.174], [0.0, -0.002, -8.178], [3.776, 0.883, -8.18], [3.778, 4.446, -8.177], [1.258, 0.884, -8.18], [1.258, 8.008, -8.174], [2.517, 0.003, -8.178], [5.035, 2.669, -6.919], [2.517, 6.235, -6.918], [2.515, 9.797, -6.918], [5.034, 9.794, -6.914], [1.259, 5.34, -6.918], [-0.0, 6.232, -6.912], [3.776, 5.339, -6.917], [2.514, 2.669, -6.917], [1.256, 1.776, -6.916], [3.774, 1.777, -6.916], [3.774, 8.906, -6.917], [1.258, 8.905, -6.916], [3.775, 0.889, -5.658], [-0.0, 3.556, -5.663], [1.257, 0.89, -5.659], [1.259, 4.45, -5.66], [2.514, 10.682, -5.658], [3.775, 4.448, -5.659], [5.034, 10.681, -5.66], [-0.002, 7.125, -5.66], [2.517, 3.553, -5.659], [3.773, 8.018, -5.658], [2.514, 7.122, -5.662], [1.258, 8.018, -5.656], [3.774, 1.78, -4.405], [1.255, 1.778, -4.405], [3.775, 8.906, -4.398], [2.514, 2.667, -4.403], [2.519, 6.234, -4.408], [1.26, 8.907, -4.401], [5.036, 6.237, -4.404], [5.034, 2.671, -4.406], [2.517, 9.794, -4.406], [3.779, 5.342, -4.405], [1.258, 5.343, -4.404], [5.035, 9.795, -4.402], [0.0, 7.121, -3.147], [3.777, 4.451, -3.147], [0.0, 0.0, -3.147], [3.777, 8.011, -3.147], [0.0, 3.561, -3.147], [3.777, 0.89, -3.147], [2.518, 7.121, -3.147], [1.259, 4.451, -3.147], [2.518, 0.0, -3.147], [1.259, 8.011, -3.147], [2.518, 3.561, -3.147], [1.259, 0.89, -3.147], [1.259, 8.902, -1.888], [0.0, 6.231, -1.888], [1.259, 1.78, -1.888], [0.0, 9.792, -1.888], [1.259, 5.341, -1.888], [0.0, 2.67, -1.888], [3.777, 8.902, -1.888], [2.518, 6.231, -1.888], [3.777, 1.78, -1.888], [2.518, 9.792, -1.888], [3.777, 5.341, -1.888], [2.518, 2.67, -1.888], [2.518, 0.0, -0.629], [1.259, 8.011, -0.629], [2.518, 3.561, -0.629], [1.259, 0.89, -0.629], [2.518, 7.121, -0.629], [1.259, 4.451, -0.629], [0.0, 0.0, -0.629], [3.777, 8.011, -0.629], [0.0, 3.561, -0.629], [3.777, 0.89, -0.629], [0.0, 7.121, -0.629], [3.777, 4.451, -0.629], [3.777, 1.78, 0.629], [2.518, 9.792, 0.629], [3.777, 5.341, 0.629], [2.518, 2.67, 0.629], [3.777, 8.902, 0.629], [2.518, 6.231, 0.629], [1.259, 1.78, 0.629], [0.0, 9.792, 0.629], [1.259, 5.341, 0.629], [0.0, 2.67, 0.629], [1.259, 8.902, 0.629], [0.0, 6.231, 0.629], [0.0, 3.561, 1.888], [3.777, 0.89, 1.888], [0.0, 7.121, 1.888], [3.777, 4.451, 1.888], [0.0, 0.0, 1.888], [3.777, 8.011, 1.888], [2.518, 3.561, 1.888], [1.259, 0.89, 1.888], [2.518, 7.121, 1.888], [1.259, 4.451, 1.888], [2.518, 0.0, 1.888], [1.259, 8.011, 1.888], [1.259, 5.341, 3.147], [0.0, 2.67, 3.147], [1.259, 8.902, 3.147], [0.0, 6.231, 3.147], [1.259, 1.78, 3.147], [0.0, 9.792, 3.147], [3.777, 5.341, 3.147], [2.518, 2.67, 3.147], [3.777, 8.902, 3.147], [2.518, 6.231, 3.147], [3.777, 1.78, 3.147], [2.518, 9.792, 3.147], [2.519, 3.562, 4.402], [-0.001, 3.561, 4.403], [5.036, 7.117, 4.408], [5.038, -0.0, 4.402], [2.516, 0.002, 4.405], [2.52, 7.118, 4.404], [1.26, 8.011, 4.406], [3.778, 0.894, 4.409], [1.258, 0.896, 4.407], [1.259, 4.451, 4.401], [3.778, 8.011, 4.402], [3.776, 4.451, 4.402], [2.519, 2.676, 5.659], [5.037, 9.795, 5.662], [5.035, 6.227, 5.661], [-0.0, 2.676, 5.66], [1.26, 1.786, 5.66], [3.776, 1.786, 5.664], [2.519, 6.229, 5.661], [2.516, 9.798, 5.663], [1.259, 5.336, 5.661], [1.261, 8.899, 5.663], [3.778, 5.336, 5.657], [3.774, 8.901, 5.658], [1.258, 8.011, 6.92], [1.259, 4.452, 6.92], [3.776, 0.898, 6.918], [2.519, 3.564, 6.917], [3.778, 4.455, 6.915], [5.035, 7.12, 6.914], [1.258, 0.899, 6.918], [5.035, 10.687, 6.92], [2.514, 7.119, 6.918], [2.518, 0.004, 6.92], [3.774, 8.011, 6.916], [5.036, 3.562, 6.916], [1.256, 5.347, 8.179], [1.257, 8.907, 8.178], [3.776, 5.347, 8.176], [2.517, 6.228, 8.18], [2.514, 9.791, 8.179], [-0.002, 6.231, 8.179], [1.258, 1.789, 8.182], [2.519, 2.67, 8.179], [3.775, 8.91, 8.174], [3.778, 1.786, 8.181], [5.035, 2.674, 8.177], [5.036, 9.792, 8.178], [3.775, 4.434, 9.405], [2.519, 3.588, 9.403], [1.259, 7.995, 9.406], [3.776, 7.994, 9.402], [1.258, 0.874, 9.41], [1.26, 4.435, 9.41], [2.517, 7.144, 9.407], [5.036, 7.146, 9.403], [2.516, 0.019, 9.41], [5.036, 0.027, 9.405], [5.035, 3.582, 9.409], [3.775, 0.873, 9.409], [3.78, 8.585, 10.33], [1.262, 5.032, 10.329], [3.773, 5.03, 10.326], [1.258, 8.586, 10.329], [1.268, 1.473, 10.333], [2.521, 6.557, 10.333], [3.781, 1.47, 10.328], [2.529, 2.982, 10.331], [2.508, 10.116, 10.337], [5.034, 3.003, 10.339], [5.046, 10.11, 10.333], [5.027, 6.545, 10.326], [2.413, 3.795, 12.474], [0.718, 0.238, 12.477], [4.076, 7.349, 12.482], [1.553, 8.41, 13.165], [3.23, 1.289, 13.168], [4.916, 4.85, 13.18], [0.747, 2.365, 14.078], [4.099, 9.486, 14.074], [2.42, 5.92, 14.08], [1.632, 10.53, 14.807], [3.31, 3.409, 14.811], [-0.043, 6.973, 14.812], [4.177, 0.921, 15.796], [0.82, 4.48, 15.804], [2.499, 8.042, 15.797], [1.673, 1.977, 16.646], [3.352, 5.539, 16.648], [-0.005, 9.1, 16.643], [4.224, 3.035, 17.504], [0.868, 6.597, 17.504], [2.546, 10.157, 17.502], [1.747, 4.094, 18.37], [3.425, 7.655, 18.368], [0.067, 0.534, 18.366], [2.622, 1.597, 19.23], [4.3, 5.157, 19.233], [0.942, 8.717, 19.229], [0.137, 2.653, 20.089], [1.815, 6.212, 20.09], [3.494, 9.773, 20.086], [2.67, 3.709, 20.938], [4.348, 7.271, 20.937], [0.992, 0.15, 20.93]]}, "structure_relaxed_in_r2scan": {"lattice_angstrom": [[5.035, 0.0, 0.0], [0.0, 10.682, 0.0], [-0.677, -5.172, 36.807]], "species": ["Nb", "Nb", "Nb", "Pd", "Pd", "Pd", "Pd", "Pd", "Pd", "Pd", "Pd", "Pd", "H", "H", "H", "H", "H", "H", "H", "H", "H", "H", "H", "H", "C", "C", "C", "C", "C", "C", "C", "C", "C", "C", "C", "C", "C", "C", "C", "C", "C", "C", "C", "C", "C", "C", "C", "C", "C", "C", "C", "C", "C", "C", "C", "C", "C", "C", "C", "C", "C", "C", "C", "C", "C", "C", "C", "C", "C", "C", "C", "C", "C", "C", "C", "C", "C", "C", "C", "C", "C", "C", "C", "C", "C", "C", "C", "C", "C", "C", "C", "C", "C", "C", "C", "C", "C", "C", "C", "C", "C", "C", "C", "C", "C", "C", "C", "C", "C", "C", "C", "C", "C", "C", "C", "C", "C", "C", "C", "C", "C", "C", "C", "C", "C", "C", "C", "C", "C", "C", "C", "C", "C", "C", "C", "C", "C", "C", "C", "C", "C", "C", "C", "C", "C", "C", "C", "C", "C", "C", "C", "C", "C", "C", "C", "C", "C", "C", "C", "C", "C", "C", "C", "C", "C", "C", "C", "C", "C", "C", "C", "C", "C", "C", "C", "C", "C", "C", "C", "C", "C", "C", "C", "C", "C", "C", "C", "C", "C", "C", "C", "C", "C", "C", "C", "C", "C", "C", "C", "C", "C", "C", "C", "C", "C", "C", "C", "C", "C", "C", "C", "C", "C", "C", "C", "C", "H", "H", "H", "H", "H", "H", "H", "H", "H", "H", "H", "H", "Pd", "Pd", "Pd", "Pd", "Pd", "Pd", "Pd", "Pd", "Pd", "Nb", "Nb", "Nb", "Pd", "Pd", "Pd", "Pd", "Pd", "Pd", "Pd", "Pd", "Pd", "Nb", "Nb", "Nb", "Pd", "Pd", "Pd", "Pd", "Pd", "Pd", "Pd", "Pd", "Pd"], "cartesian_positions_angstrom": [[2.512, 2.845, -14.877], [4.191, 6.406, -14.879], [0.834, 9.966, -14.879], [5.1, 3.882, -14.12], [1.744, 7.444, -14.119], [3.42, 0.322, -14.12], [2.601, 4.961, -13.242], [0.92, 1.401, -13.242], [4.28, 8.522, -13.243], [3.432, 2.455, -12.512], [1.754, 9.581, -12.512], [5.111, 6.016, -12.516], [2.519, 6.796, -10.336], [3.766, 4.77, -10.338], [1.256, 8.329, -10.334], [1.26, 4.77, -10.337], [5.028, 6.807, -10.344], [2.514, 3.24, -10.347], [0.002, 10.362, -10.343], [3.782, 8.339, -10.342], [0.001, 3.245, -10.344], [3.776, 1.2, -10.336], [2.529, 10.374, -10.346], [1.257, 1.214, -10.348], [1.258, 5.36, -9.414], [2.517, 6.21, -9.414], [3.773, 5.357, -9.412], [3.781, 8.923, -9.416], [-0.001, 2.655, -9.421], [5.037, 9.777, -9.418], [3.777, 1.8, -9.415], [1.261, 8.925, -9.412], [2.516, 2.65, -9.419], [1.256, 1.797, -9.42], [5.032, 6.212, -9.416], [2.523, 9.777, -9.422], [2.521, 7.124, -8.185], [1.26, 4.443, -8.186], [5.039, 7.123, -8.186], [-0.0, 3.56, -8.186], [3.779, 8.008, -8.188], [2.518, 3.559, -8.188], [0.002, 0.002, -8.186], [3.779, 0.885, -8.187], [3.776, 4.445, -8.184], [1.261, 0.887, -8.188], [1.262, 8.009, -8.186], [2.52, 0.001, -8.188], [5.04, 2.668, -6.924], [2.52, 6.232, -6.924], [2.524, 9.792, -6.923], [5.04, 9.79, -6.925], [1.263, 5.339, -6.926], [0.004, 6.232, -6.922], [3.779, 5.341, -6.924], [2.524, 2.67, -6.924], [1.265, 1.78, -6.926], [3.781, 1.778, -6.925], [3.781, 8.9, -6.926], [1.265, 8.9, -6.923], [3.782, 0.887, -5.667], [0.004, 3.557, -5.664], [1.264, 0.89, -5.667], [1.262, 4.448, -5.668], [2.522, 10.681, -5.664], [3.781, 4.448, -5.669], [5.041, 10.68, -5.667], [0.003, 7.12, -5.664], [2.521, 3.559, -5.666], [3.782, 8.011, -5.667], [2.524, 7.121, -5.665], [1.263, 8.008, -5.667], [3.778, 1.777, -4.408], [1.261, 1.778, -4.407], [3.781, 8.9, -4.408], [2.52, 2.67, -4.406], [2.52, 6.231, -4.406], [1.26, 8.898, -4.408], [5.037, 6.229, -4.406], [5.036, 2.668, -4.404], [2.52, 9.79, -4.405], [3.777, 5.338, -4.409], [1.261, 5.338, -4.408], [5.039, 9.792, -4.407], [0.0, 7.121, -3.147], [3.777, 4.451, -3.147], [0.0, 0.0, -3.147], [3.777, 8.011, -3.147], [0.0, 3.561, -3.147], [3.777, 0.89, -3.147], [2.518, 7.121, -3.147], [1.259, 4.451, -3.147], [2.518, 0.0, -3.147], [1.259, 8.011, -3.147], [2.518, 3.561, -3.147], [1.259, 0.89, -3.147], [1.259, 8.902, -1.888], [0.0, 6.231, -1.888], [1.259, 1.78, -1.888], [0.0, 9.792, -1.888], [1.259, 5.341, -1.888], [0.0, 2.67, -1.888], [3.777, 8.902, -1.888], [2.518, 6.231, -1.888], [3.777, 1.78, -1.888], [2.518, 9.792, -1.888], [3.777, 5.341, -1.888], [2.518, 2.67, -1.888], [2.518, 0.0, -0.629], [1.259, 8.011, -0.629], [2.518, 3.561, -0.629], [1.259, 0.89, -0.629], [2.518, 7.121, -0.629], [1.259, 4.451, -0.629], [0.0, 0.0, -0.629], [3.777, 8.011, -0.629], [0.0, 3.561, -0.629], [3.777, 0.89, -0.629], [0.0, 7.121, -0.629], [3.777, 4.451, -0.629], [3.777, 1.78, 0.629], [2.518, 9.792, 0.629], [3.777, 5.341, 0.629], [2.518, 2.67, 0.629], [3.777, 8.902, 0.629], [2.518, 6.231, 0.629], [1.259, 1.78, 0.629], [0.0, 9.792, 0.629], [1.259, 5.341, 0.629], [0.0, 2.67, 0.629], [1.259, 8.902, 0.629], [0.0, 6.231, 0.629], [0.0, 3.561, 1.888], [3.777, 0.89, 1.888], [0.0, 7.121, 1.888], [3.777, 4.451, 1.888], [0.0, 0.0, 1.888], [3.777, 8.011, 1.888], [2.518, 3.561, 1.888], [1.259, 0.89, 1.888], [2.518, 7.121, 1.888], [1.259, 4.451, 1.888], [2.518, 0.0, 1.888], [1.259, 8.011, 1.888], [1.259, 5.341, 3.147], [0.0, 2.67, 3.147], [1.259, 8.902, 3.147], [0.0, 6.231, 3.147], [1.259, 1.78, 3.147], [0.0, 9.792, 3.147], [3.777, 5.341, 3.147], [2.518, 2.67, 3.147], [3.777, 8.902, 3.147], [2.518, 6.231, 3.147], [3.777, 1.78, 3.147], [2.518, 9.792, 3.147], [2.517, 3.559, 4.407], [-0.0, 3.561, 4.405], [5.037, 7.121, 4.406], [5.035, 0.001, 4.407], [2.519, -0.001, 4.405], [2.52, 7.121, 4.408], [1.261, 8.013, 4.407], [3.776, 0.891, 4.406], [1.26, 0.89, 4.406], [1.259, 4.451, 4.406], [3.778, 8.013, 4.407], [3.776, 4.451, 4.405], [2.517, 2.668, 5.666], [5.036, 9.791, 5.664], [5.037, 6.228, 5.663], [-0.002, 2.673, 5.666], [1.256, 1.781, 5.665], [3.777, 1.78, 5.666], [2.518, 6.228, 5.664], [2.519, 9.79, 5.663], [1.26, 5.339, 5.665], [1.26, 8.902, 5.667], [3.777, 5.341, 5.664], [3.778, 8.901, 5.668], [1.258, 8.011, 6.925], [1.259, 4.452, 6.925], [3.775, 0.89, 6.924], [2.517, 3.562, 6.921], [3.775, 4.453, 6.922], [5.036, 7.118, 6.921], [1.261, 0.89, 6.922], [5.036, 10.684, 6.92], [2.518, 7.119, 6.922], [2.518, -0.003, 6.922], [3.778, 8.01, 6.925], [5.034, 3.563, 6.925], [1.257, 5.345, 8.186], [1.26, 8.905, 8.187], [3.776, 5.343, 8.185], [2.517, 6.228, 8.186], [2.518, 9.79, 8.186], [-0.002, 6.229, 8.186], [1.258, 1.784, 8.184], [2.516, 2.668, 8.182], [3.776, 8.906, 8.186], [3.775, 1.786, 8.183], [5.035, 2.668, 8.187], [5.035, 9.789, 8.181], [3.775, 4.438, 9.418], [2.514, 3.585, 9.41], [1.262, 7.99, 9.415], [3.777, 7.988, 9.411], [1.259, 0.87, 9.41], [1.252, 4.437, 9.418], [2.518, 7.134, 9.42], [5.039, 7.136, 9.419], [2.518, 0.018, 9.416], [5.034, 0.018, 9.413], [5.032, 3.582, 9.415], [3.775, 0.872, 9.411], [3.776, 8.588, 10.332], [1.249, 5.03, 10.34], [3.776, 5.026, 10.343], [1.26, 8.574, 10.342], [1.263, 1.465, 10.333], [2.516, 6.543, 10.342], [3.772, 1.458, 10.336], [2.517, 2.982, 10.336], [2.515, 10.113, 10.34], [5.031, 2.999, 10.339], [5.029, 10.101, 10.337], [5.044, 6.542, 10.346], [2.409, 3.781, 12.517], [0.73, 0.216, 12.513], [4.088, 7.341, 12.513], [1.564, 8.396, 13.242], [3.24, 1.275, 13.242], [4.919, 4.836, 13.243], [0.74, 2.353, 14.119], [4.1, 9.476, 14.119], [2.42, 5.915, 14.12], [1.652, 10.512, 14.879], [3.33, 3.391, 14.88], [-0.027, 6.952, 14.878], [4.184, 0.912, 15.848], [0.828, 4.473, 15.848], [2.507, 8.035, 15.848], [1.676, 1.972, 16.681], [3.355, 5.533, 16.68], [-0.002, 9.094, 16.681], [4.223, 3.032, 17.542], [0.867, 6.593, 17.541], [2.545, 10.154, 17.543], [1.744, 4.093, 18.402], [3.423, 7.653, 18.403], [0.065, 0.532, 18.403], [2.621, 1.592, 19.263], [4.3, 5.153, 19.262], [0.942, 8.714, 19.263], [0.134, 2.653, 20.124], [1.811, 6.213, 20.124], [3.49, 9.773, 20.124], [2.66, 3.712, 20.957], [4.338, 7.272, 20.958], [0.981, 0.152, 20.958]]}}, {"contact_face": "(101)", "contact_strains_percent": [5.4, -2.3], "area_angstrom2": 53.8, "formula": "C192H24Nb9Pd36", "electron_barrier_eV": 4.82, "hole_barrier_eV": 0.47, "interface_energy_J_per_m2": 0.68, "k_mesh": [4, 4, 1], "largest_force_eV_per_angstrom": 0.212, "relaxation_settled": true, "thickest_mixed_layer_angstrom": 0.0, "contact_atoms": 45, "contact_atoms_over_3.6_angstrom_from_the_semiconductors": 39, "structure_from_the_learned_potential": {"lattice_angstrom": [[2.518, 7.121, 0.0], [-7.553, 0.0, 0.0], [-2.14, -0.708, 36.64]], "species": ["Nb", "Nb", "Nb", "Pd", "Pd", "Pd", "Pd", "Pd", "Pd", "Pd", "Pd", "Pd", "H", "H", "H", "H", "H", "H", "H", "H", "H", "H", "H", "H", "C", "C", "C", "C", "C", "C", "C", "C", "C", "C", "C", "C", "C", "C", "C", "C", "C", "C", "C", "C", "C", "C", "C", "C", "C", "C", "C", "C", "C", "C", "C", "C", "C", "C", "C", "C", "C", "C", "C", "C", "C", "C", "C", "C", "C", "C", "C", "C", "C", "C", "C", "C", "C", "C", "C", "C", "C", "C", "C", "C", "C", "C", "C", "C", "C", "C", "C", "C", "C", "C", "C", "C", "C", "C", "C", "C", "C", "C", "C", "C", "C", "C", "C", "C", "C", "C", "C", "C", "C", "C", "C", "C", "C", "C", "C", "C", "C", "C", "C", "C", "C", "C", "C", "C", "C", "C", "C", "C", "C", "C", "C", "C", "C", "C", "C", "C", "C", "C", "C", "C", "C", "C", "C", "C", "C", "C", "C", "C", "C", "C", "C", "C", "C", "C", "C", "C", "C", "C", "C", "C", "C", "C", "C", "C", "C", "C", "C", "C", "C", "C", "C", "C", "C", "C", "C", "C", "C", "C", "C", "C", "C", "C", "C", "C", "C", "C", "C", "C", "C", "C", "C", "C", "C", "C", "C", "C", "C", "C", "C", "C", "C", "C", "C", "C", "C", "C", "C", "C", "C", "C", "C", "C", "H", "H", "H", "H", "H", "H", "H", "H", "H", "H", "H", "H", "Pd", "Pd", "Pd", "Pd", "Pd", "Pd", "Pd", "Pd", "Pd", "Nb", "Nb", "Nb", "Pd", "Pd", "Pd", "Pd", "Pd", "Pd", "Pd", "Pd", "Pd", "Nb", "Nb", "Nb", "Pd", "Pd", "Pd", "Pd", "Pd", "Pd", "Pd", "Pd", "Pd"], "cartesian_positions_angstrom": [[0.016, 1.462, -14.802], [-0.828, 6.208, -14.795], [-4.186, 3.834, -14.784], [-2.699, 1.737, -14.015], [0.66, 4.113, -14.006], [-3.538, 6.491, -14.006], [1.332, 6.714, -13.164], [-2.022, 4.344, -13.161], [-5.373, 1.973, -13.156], [-0.482, 2.156, -12.462], [-1.322, 6.916, -12.443], [-4.681, 4.549, -12.435], [-5.037, 3.235, -10.334], [-3.764, 4.777, -10.342], [0.002, 6.804, -10.337], [-2.528, 6.798, -10.339], [-5.041, 6.811, -10.334], [1.26, 4.774, -10.342], [-6.298, 1.206, -10.325], [-3.778, 1.219, -10.335], [-1.268, 1.217, -10.331], [-1.264, 4.772, -10.336], [-2.511, 3.248, -10.332], [0.004, 3.251, -10.326], [1.258, 5.362, -9.415], [-1.264, 5.359, -9.411], [-5.04, 6.22, -9.412], [-2.522, 6.212, -9.407], [-3.783, 5.369, -9.408], [-5.038, 2.647, -9.403], [-0.005, 6.209, -9.41], [-2.523, 2.661, -9.409], [-6.298, 1.798, -9.402], [-3.777, 1.804, -9.405], [-0.003, 2.651, -9.403], [-1.267, 1.81, -9.403], [-5.037, 3.565, -8.178], [-0.0, 3.567, -8.177], [-3.782, 4.455, -8.183], [-5.035, 0.003, -8.179], [-1.266, 0.889, -8.181], [1.259, 4.453, -8.181], [-2.522, 3.57, -8.178], [-0.004, 0.005, -8.175], [-1.26, 4.453, -8.178], [-6.295, 0.888, -8.172], [-2.522, -0.002, -8.181], [-3.777, 0.888, -8.181], [1.257, 5.34, -6.917], [-5.042, 6.236, -6.913], [-6.296, 1.783, -6.912], [-0.004, 2.672, -6.917], [-0.001, 6.232, -6.916], [-2.523, 2.677, -6.917], [-5.038, 2.672, -6.921], [-2.518, 6.232, -6.918], [-1.259, 5.34, -6.917], [-1.264, 1.782, -6.92], [-3.782, 5.345, -6.917], [-3.78, 1.78, -6.92], [-0.0, 7.122, -5.663], [1.255, 4.448, -5.663], [-5.038, -0.001, -5.659], [-1.262, 4.452, -5.661], [-5.036, 3.56, -5.664], [-0.001, 0.003, -5.658], [-0.004, 3.559, -5.66], [-3.778, 0.891, -5.662], [-3.779, 4.452, -5.662], [-1.261, 0.894, -5.661], [-2.522, 3.561, -5.658], [-6.295, 0.891, -5.661], [-2.518, 6.232, -4.404], [-1.258, 5.344, -4.405], [-5.034, 6.231, -4.405], [-5.037, 2.67, -4.407], [1.26, 5.342, -4.407], [-1.26, 1.783, -4.403], [0.001, 6.234, -4.408], [-3.777, 1.781, -4.405], [-2.52, 2.671, -4.406], [-6.296, 1.781, -4.406], [-0.001, 2.67, -4.406], [-3.775, 5.342, -4.406], [-2.518, 0.0, -3.147], [-1.259, 4.451, -3.147], [-2.518, 3.561, -3.147], [-3.777, 0.89, -3.147], [-7.553, 0.0, -3.147], [1.259, 4.451, -3.147], [0.0, 3.561, -3.147], [-1.259, 0.89, -3.147], [-5.036, 0.0, -3.147], [-3.777, 4.451, -3.147], [-5.036, 3.561, -3.147], [-6.294, 0.89, -3.147], [-1.259, 1.78, -1.888], [0.0, 6.231, -1.888], [-1.259, 5.341, -1.888], [-2.518, 2.67, -1.888], [-6.294, 1.78, -1.888], [-5.036, 6.231, -1.888], [1.259, 5.341, -1.888], [0.0, 2.67, -1.888], [-3.777, 1.78, -1.888], [-2.518, 6.231, -1.888], [-3.777, 5.341, -1.888], [-5.036, 2.67, -1.888], [0.0, 3.561, -0.629], [-1.259, 0.89, -0.629], [-2.518, 0.0, -0.629], [-1.259, 4.451, -0.629], [-5.036, 3.561, -0.629], [-6.294, 0.89, -0.629], [0.0, 0.0, -0.629], [1.259, 4.451, -0.629], [-2.518, 3.561, -0.629], [-3.777, 0.89, -0.629], [-5.036, 0.0, -0.629], [-3.777, 4.451, -0.629], [1.259, 5.341, 0.629], [0.0, 2.67, 0.629], [-1.259, 1.78, 0.629], [0.0, 6.231, 0.629], [-3.777, 5.341, 0.629], [-5.036, 2.67, 0.629], [-6.294, 1.78, 0.629], [-5.036, 6.231, 0.629], [-1.259, 5.341, 0.629], [-2.518, 2.67, 0.629], [-3.777, 1.78, 0.629], [-2.518, 6.231, 0.629], [-7.553, 0.0, 1.888], [1.259, 4.451, 1.888], [0.0, 3.561, 1.888], [-1.259, 0.89, 1.888], [-5.036, 0.0, 1.888], [-3.777, 4.451, 1.888], [-5.036, 3.561, 1.888], [-6.294, 0.89, 1.888], [-2.518, 0.0, 1.888], [-1.259, 4.451, 1.888], [-2.518, 3.561, 1.888], [-3.777, 0.89, 1.888], [-6.294, 1.78, 3.147], [-5.036, 6.231, 3.147], [1.259, 5.341, 3.147], [0.0, 2.67, 3.147], [-3.777, 1.78, 3.147], [-2.518, 6.231, 3.147], [-3.777, 5.341, 3.147], [-5.036, 2.67, 3.147], [-1.259, 1.78, 3.147], [0.0, 6.231, 3.147], [-1.259, 5.341, 3.147], [-2.518, 2.67, 3.147], [-5.036, 3.561, 4.406], [-5.036, 0.003, 4.403], [-2.52, -0.001, 4.409], [-7.555, -0.0, 4.406], [-6.296, 0.889, 4.405], [-2.515, 3.562, 4.406], [-1.261, 0.888, 4.408], [-3.777, 0.892, 4.409], [1.259, 4.45, 4.407], [-0.0, 3.56, 4.409], [-1.257, 4.453, 4.404], [-3.776, 4.45, 4.406], [-3.779, 5.34, 5.664], [-5.042, 2.671, 5.662], [-6.299, 1.778, 5.66], [1.256, 5.342, 5.66], [-5.038, 6.232, 5.663], [-2.518, 6.232, 5.659], [-0.002, 6.23, 5.664], [-3.778, 1.785, 5.666], [-1.259, 5.339, 5.662], [-1.265, 1.777, 5.664], [-0.006, 2.667, 5.664], [-2.518, 2.675, 5.665], [-5.044, 3.558, 6.919], [-5.036, 0.001, 6.918], [-3.786, 4.451, 6.92], [-6.297, 0.891, 6.916], [-3.777, 0.892, 6.922], [2.515, 7.121, 6.92], [1.253, 4.454, 6.918], [-1.266, 4.451, 6.918], [-0.005, 3.56, 6.917], [-2.526, 3.56, 6.924], [-1.262, 0.892, 6.922], [-0.003, 7.12, 6.918], [-5.042, 6.229, 8.181], [-2.524, 6.231, 8.179], [-6.298, 1.781, 8.177], [-3.783, 5.347, 8.177], [-2.526, 2.666, 8.183], [-0.002, 2.668, 8.178], [-5.04, 2.668, 8.18], [-1.264, 1.785, 8.182], [1.255, 5.343, 8.182], [-0.002, 6.228, 8.179], [-3.784, 1.782, 8.184], [-1.264, 5.347, 8.177], [-0.006, 0.021, 9.408], [-2.527, 3.585, 9.407], [-6.3, 0.87, 9.406], [-3.787, 4.439, 9.409], [-1.266, 4.43, 9.403], [-1.266, 0.871, 9.41], [-5.042, 3.581, 9.407], [-5.042, 0.02, 9.41], [-2.525, 0.016, 9.41], [-3.782, 0.868, 9.411], [-0.008, 3.579, 9.409], [1.251, 4.43, 9.411], [-3.778, 5.03, 10.33], [0.004, 2.99, 10.331], [-1.264, 1.464, 10.331], [-5.058, 6.546, 10.333], [-6.293, 1.464, 10.331], [1.254, 5.025, 10.335], [-2.526, 6.547, 10.329], [-5.036, 2.994, 10.335], [-0.012, 6.552, 10.339], [-1.273, 5.018, 10.336], [-2.506, 3.001, 10.342], [-3.789, 1.454, 10.342], [-3.525, 2.728, 12.45], [-0.167, 5.103, 12.451], [-6.875, 0.375, 12.476], [-1.987, 0.557, 13.17], [-6.174, 2.94, 13.18], [-2.823, 5.305, 13.176], [-1.306, 3.155, 14.02], [-5.501, 5.536, 14.02], [-4.662, 0.79, 14.031], [-0.66, 5.812, 14.8], [-4.017, 3.437, 14.807], [0.174, 1.062, 14.816], [-2.535, 1.339, 15.779], [0.821, 3.714, 15.778], [-3.374, 6.086, 15.778], [-5.218, 1.569, 16.61], [-1.859, 3.942, 16.602], [1.498, 6.314, 16.603], [-1.197, 6.568, 17.466], [-0.36, 1.823, 17.472], [-4.554, 4.196, 17.47], [0.285, 4.468, 18.326], [-3.912, 6.842, 18.327], [-3.072, 2.095, 18.325], [0.932, 7.117, 19.184], [-5.783, 2.372, 19.191], [-2.425, 4.744, 19.186], [-4.284, 0.246, 20.046], [-0.928, 2.621, 20.051], [-5.124, 4.994, 20.051], [-0.249, 5.224, 20.878], [-6.964, 0.477, 20.877], [-3.607, 2.851, 20.879]]}, "structure_relaxed_in_r2scan": {"lattice_angstrom": [[2.518, 7.121, 0.0], [-7.553, 0.0, 0.0], [-2.106, -0.745, 36.777]], "species": ["Nb", "Nb", "Nb", "Pd", "Pd", "Pd", "Pd", "Pd", "Pd", "Pd", "Pd", "Pd", "H", "H", "H", "H", "H", "H", "H", "H", "H", "H", "H", "H", "C", "C", "C", "C", "C", "C", "C", "C", "C", "C", "C", "C", "C", "C", "C", "C", "C", "C", "C", "C", "C", "C", "C", "C", "C", "C", "C", "C", "C", "C", "C", "C", "C", "C", "C", "C", "C", "C", "C", "C", "C", "C", "C", "C", "C", "C", "C", "C", "C", "C", "C", "C", "C", "C", "C", "C", "C", "C", "C", "C", "C", "C", "C", "C", "C", "C", "C", "C", "C", "C", "C", "C", "C", "C", "C", "C", "C", "C", "C", "C", "C", "C", "C", "C", "C", "C", "C", "C", "C", "C", "C", "C", "C", "C", "C", "C", "C", "C", "C", "C", "C", "C", "C", "C", "C", "C", "C", "C", "C", "C", "C", "C", "C", "C", "C", "C", "C", "C", "C", "C", "C", "C", "C", "C", "C", "C", "C", "C", "C", "C", "C", "C", "C", "C", "C", "C", "C", "C", "C", "C", "C", "C", "C", "C", "C", "C", "C", "C", "C", "C", "C", "C", "C", "C", "C", "C", "C", "C", "C", "C", "C", "C", "C", "C", "C", "C", "C", "C", "C", "C", "C", "C", "C", "C", "C", "C", "C", "C", "C", "C", "C", "C", "C", "C", "C", "C", "C", "C", "C", "C", "C", "C", "H", "H", "H", "H", "H", "H", "H", "H", "H", "H", "H", "H", "Pd", "Pd", "Pd", "Pd", "Pd", "Pd", "Pd", "Pd", "Pd", "Nb", "Nb", "Nb", "Pd", "Pd", "Pd", "Pd", "Pd", "Pd", "Pd", "Pd", "Pd", "Nb", "Nb", "Nb", "Pd", "Pd", "Pd", "Pd", "Pd", "Pd", "Pd", "Pd", "Pd"], "cartesian_positions_angstrom": [[0.024, 1.446, -14.896], [-0.816, 6.195, -14.888], [-4.17, 3.822, -14.89], [-2.705, 1.75, -14.101], [0.651, 4.122, -14.102], [-3.547, 6.493, -14.099], [1.339, 6.705, -13.268], [-2.015, 4.336, -13.263], [-5.371, 1.96, -13.274], [-0.476, 2.16, -12.548], [-1.324, 6.92, -12.536], [-4.679, 4.535, -12.535], [-5.036, 3.238, -10.341], [-3.771, 4.776, -10.344], [0.005, 6.794, -10.346], [-2.526, 6.797, -10.341], [-5.038, 6.81, -10.337], [1.256, 4.771, -10.345], [-6.293, 1.207, -10.332], [-3.778, 1.216, -10.342], [-1.265, 1.204, -10.333], [-1.26, 4.771, -10.335], [-2.524, 3.245, -10.339], [0.004, 3.254, -10.334], [1.26, 5.359, -9.42], [-1.26, 5.358, -9.413], [-5.039, 6.22, -9.416], [-2.52, 6.21, -9.413], [-3.781, 5.366, -9.414], [-5.037, 2.652, -9.412], [0.002, 6.208, -9.416], [-2.52, 2.657, -9.416], [-6.295, 1.798, -9.411], [-3.777, 1.802, -9.414], [-0.0, 2.654, -9.414], [-1.262, 1.801, -9.411], [-5.036, 3.57, -8.188], [-0.0, 3.566, -8.184], [-3.776, 4.45, -8.188], [-5.037, 0.002, -8.185], [-1.262, 0.883, -8.188], [1.256, 4.451, -8.188], [-2.518, 3.567, -8.185], [-0.001, 0.004, -8.185], [-1.26, 4.448, -8.184], [-6.295, 0.884, -8.184], [-2.52, 0.001, -8.187], [-3.778, 0.886, -8.186], [1.26, 5.341, -6.923], [-5.038, 6.234, -6.923], [-6.296, 1.781, -6.924], [-0.003, 2.67, -6.924], [-0.0, 6.229, -6.923], [-2.518, 2.672, -6.924], [-5.037, 2.672, -6.926], [-2.52, 6.229, -6.923], [-1.26, 5.342, -6.924], [-1.261, 1.779, -6.929], [-3.78, 5.343, -6.925], [-3.777, 1.781, -6.924], [0.0, 7.123, -5.667], [1.258, 4.449, -5.666], [-5.034, 0.002, -5.667], [-1.262, 4.451, -5.666], [-5.036, 3.56, -5.666], [-0.001, 0.004, -5.665], [-0.002, 3.562, -5.665], [-3.776, 0.892, -5.664], [-3.779, 4.451, -5.669], [-1.261, 0.893, -5.667], [-2.52, 3.562, -5.664], [-6.294, 0.891, -5.665], [-2.518, 6.232, -4.407], [-1.257, 5.341, -4.406], [-5.036, 6.232, -4.407], [-5.037, 2.671, -4.405], [1.258, 5.341, -4.407], [-1.259, 1.781, -4.406], [-0.0, 6.233, -4.407], [-3.778, 1.781, -4.405], [-2.52, 2.67, -4.406], [-6.294, 1.78, -4.405], [0.001, 2.67, -4.406], [-3.776, 5.34, -4.408], [-2.518, 0.0, -3.147], [-1.259, 4.451, -3.147], [-2.518, 3.561, -3.147], [-3.777, 0.89, -3.147], [-7.553, 0.0, -3.147], [1.259, 4.451, -3.147], [0.0, 3.561, -3.147], [-1.259, 0.89, -3.147], [-5.036, 0.0, -3.147], [-3.777, 4.451, -3.147], [-5.036, 3.561, -3.147], [-6.294, 0.89, -3.147], [-1.259, 1.78, -1.888], [0.0, 6.231, -1.888], [-1.259, 5.341, -1.888], [-2.518, 2.67, -1.888], [-6.294, 1.78, -1.888], [-5.036, 6.231, -1.888], [1.259, 5.341, -1.888], [0.0, 2.67, -1.888], [-3.777, 1.78, -1.888], [-2.518, 6.231, -1.888], [-3.777, 5.341, -1.888], [-5.036, 2.67, -1.888], [0.0, 3.561, -0.629], [-1.259, 0.89, -0.629], [-2.518, 0.0, -0.629], [-1.259, 4.451, -0.629], [-5.036, 3.561, -0.629], [-6.294, 0.89, -0.629], [0.0, 0.0, -0.629], [1.259, 4.451, -0.629], [-2.518, 3.561, -0.629], [-3.777, 0.89, -0.629], [-5.036, 0.0, -0.629], [-3.777, 4.451, -0.629], [1.259, 5.341, 0.629], [0.0, 2.67, 0.629], [-1.259, 1.78, 0.629], [0.0, 6.231, 0.629], [-3.777, 5.341, 0.629], [-5.036, 2.67, 0.629], [-6.294, 1.78, 0.629], [-5.036, 6.231, 0.629], [-1.259, 5.341, 0.629], [-2.518, 2.67, 0.629], [-3.777, 1.78, 0.629], [-2.518, 6.231, 0.629], [-7.553, 0.0, 1.888], [1.259, 4.451, 1.888], [0.0, 3.561, 1.888], [-1.259, 0.89, 1.888], [-5.036, 0.0, 1.888], [-3.777, 4.451, 1.888], [-5.036, 3.561, 1.888], [-6.294, 0.89, 1.888], [-2.518, 0.0, 1.888], [-1.259, 4.451, 1.888], [-2.518, 3.561, 1.888], [-3.777, 0.89, 1.888], [-6.294, 1.78, 3.147], [-5.036, 6.231, 3.147], [1.259, 5.341, 3.147], [0.0, 2.67, 3.147], [-3.777, 1.78, 3.147], [-2.518, 6.231, 3.147], [-3.777, 5.341, 3.147], [-5.036, 2.67, 3.147], [-1.259, 1.78, 3.147], [0.0, 6.231, 3.147], [-1.259, 5.341, 3.147], [-2.518, 2.67, 3.147], [-5.033, 3.562, 4.405], [-5.034, 0.001, 4.404], [-2.521, 0.0, 4.405], [-7.557, -0.0, 4.407], [-6.296, 0.888, 4.406], [-2.517, 3.561, 4.407], [-1.263, 0.892, 4.406], [-3.778, 0.893, 4.407], [1.258, 4.45, 4.404], [0.002, 3.557, 4.408], [-1.256, 4.449, 4.406], [-3.775, 4.453, 4.406], [-3.775, 5.343, 5.664], [-5.038, 2.672, 5.665], [-6.295, 1.78, 5.666], [1.259, 5.34, 5.664], [-5.036, 6.229, 5.665], [-2.518, 6.232, 5.663], [-0.0, 6.231, 5.665], [-3.779, 1.782, 5.667], [-1.259, 5.341, 5.666], [-1.262, 1.78, 5.666], [-0.003, 2.667, 5.666], [-2.52, 2.671, 5.668], [-5.04, 3.564, 6.922], [-5.034, -0.0, 6.92], [-3.781, 4.452, 6.92], [-6.295, 0.886, 6.923], [-3.775, 0.888, 6.923], [2.516, 7.12, 6.923], [1.253, 4.452, 6.923], [-1.263, 4.449, 6.924], [-0.004, 3.559, 6.922], [-2.523, 3.561, 6.927], [-1.258, 0.892, 6.926], [0.004, 7.121, 6.925], [-5.038, 6.227, 8.185], [-2.522, 6.23, 8.183], [-6.296, 1.783, 8.182], [-3.778, 5.345, 8.183], [-2.519, 2.664, 8.188], [-0.001, 2.667, 8.183], [-5.039, 2.667, 8.184], [-1.259, 1.786, 8.187], [1.258, 5.343, 8.185], [-0.003, 6.224, 8.186], [-3.779, 1.782, 8.185], [-1.265, 5.346, 8.185], [-0.007, 0.018, 9.416], [-2.521, 3.584, 9.41], [-6.299, 0.868, 9.41], [-3.779, 4.437, 9.414], [-1.261, 4.43, 9.411], [-1.264, 0.874, 9.414], [-5.038, 3.584, 9.412], [-5.038, 0.018, 9.415], [-2.518, 0.015, 9.414], [-3.776, 0.866, 9.413], [-0.003, 3.576, 9.412], [1.255, 4.433, 9.416], [-3.781, 5.022, 10.338], [-0.004, 2.988, 10.333], [-1.26, 1.46, 10.338], [-5.044, 6.541, 10.338], [-6.297, 1.463, 10.334], [1.261, 5.019, 10.344], [-2.516, 6.554, 10.34], [-5.04, 3.001, 10.342], [-0.003, 6.551, 10.343], [-1.269, 5.02, 10.34], [-2.516, 2.996, 10.339], [-3.776, 1.448, 10.343], [-3.528, 2.741, 12.524], [-0.172, 5.127, 12.524], [-6.894, 0.378, 12.538], [-1.998, 0.58, 13.26], [-6.192, 2.955, 13.254], [-2.838, 5.325, 13.251], [-1.306, 3.168, 14.085], [-5.504, 5.539, 14.088], [-4.665, 0.791, 14.088], [-0.684, 5.842, 14.876], [-4.038, 3.469, 14.876], [0.156, 1.096, 14.883], [-2.547, 1.357, 15.852], [0.811, 3.73, 15.851], [-3.385, 6.103, 15.85], [-5.213, 1.567, 16.661], [-1.856, 3.94, 16.658], [1.502, 6.315, 16.658], [-1.188, 6.557, 17.525], [-0.349, 1.811, 17.528], [-4.545, 4.184, 17.526], [0.296, 4.461, 18.381], [-3.9, 6.835, 18.38], [-3.062, 2.087, 18.382], [0.939, 7.11, 19.232], [-5.776, 2.365, 19.236], [-2.418, 4.738, 19.234], [-4.267, 0.234, 20.101], [-0.911, 2.607, 20.103], [-5.106, 4.982, 20.102], [-0.221, 5.191, 20.91], [-6.934, 0.443, 20.908], [-3.578, 2.818, 20.911]]}}, {"contact_face": "(101)", "contact_strains_percent": [7.0, -3.7], "area_angstrom2": 35.9, "formula": "C128H16Nb6Pd24", "electron_barrier_eV": 4.82, "hole_barrier_eV": 0.48, "interface_energy_J_per_m2": 0.77, "k_mesh": [6, 4, 1], "largest_force_eV_per_angstrom": 0.261, "relaxation_settled": true, "thickest_mixed_layer_angstrom": 0.0, "contact_atoms": 30, "contact_atoms_over_3.6_angstrom_from_the_semiconductors": 26, "structure_from_the_learned_potential": {"lattice_angstrom": [[-5.035, 0.0, 0.0], [-2.518, -7.121, 0.0], [3.047, 3.265, 36.738]], "species": ["Nb", "Nb", "Pd", "Pd", "Pd", "Pd", "Pd", "Pd", "H", "H", "H", "H", "H", "H", "H", "H", "C", "C", "C", "C", "C", "C", "C", "C", "C", "C", "C", "C", "C", "C", "C", "C", "C", "C", "C", "C", "C", "C", "C", "C", "C", "C", "C", "C", "C", "C", "C", "C", "C", "C", "C", "C", "C", "C", "C", "C", "C", "C", "C", "C", "C", "C", "C", "C", "C", "C", "C", "C", "C", "C", "C", "C", "C", "C", "C", "C", "C", "C", "C", "C", "C", "C", "C", "C", "C", "C", "C", "C", "C", "C", "C", "C", "C", "C", "C", "C", "C", "C", "C", "C", "C", "C", "C", "C", "C", "C", "C", "C", "C", "C", "C", "C", "C", "C", "C", "C", "C", "C", "C", "C", "C", "C", "C", "C", "C", "C", "C", "C", "C", "C", "C", "C", "C", "C", "C", "C", "C", "C", "C", "C", "C", "C", "C", "C", "H", "H", "H", "H", "H", "H", "H", "H", "Pd", "Pd", "Pd", "Pd", "Pd", "Pd", "Nb", "Nb", "Pd", "Pd", "Pd", "Pd", "Pd", "Pd", "Nb", "Nb", "Pd", "Pd", "Pd", "Pd", "Pd", "Pd"], "cartesian_positions_angstrom": [[-1.708, -1.967, -14.806], [-2.968, -5.534, -14.805], [-4.14, -3.014, -14.102], [-5.408, -6.559, -14.104], [-1.519, -4.037, -13.162], [-0.26, -0.489, -13.15], [-2.684, -1.552, -12.467], [-3.922, -5.13, -12.462], [-5.042, -0.309, -10.328], [-3.776, -2.356, -10.335], [-3.772, -5.922, -10.335], [-6.302, -5.906, -10.339], [-2.515, -3.877, -10.328], [-5.037, -3.874, -10.327], [-1.262, -2.353, -10.333], [-2.514, -0.312, -10.33], [-5.038, -0.908, -9.41], [-6.297, -5.324, -9.41], [-3.778, -1.762, -9.409], [-5.038, -4.47, -9.406], [-2.518, -4.469, -9.405], [-1.261, -1.763, -9.407], [-2.52, -0.909, -9.404], [-3.777, -5.321, -9.403], [-6.296, -6.235, -8.18], [-2.52, -7.116, -8.18], [-3.779, -6.234, -8.178], [-3.777, -2.673, -8.178], [-2.519, 0.006, -8.179], [-5.037, -3.555, -8.178], [-1.26, -2.674, -8.179], [-2.518, -3.556, -8.179], [-5.039, -4.448, -6.921], [-6.296, -5.342, -6.922], [-1.258, -1.781, -6.92], [-3.781, -5.34, -6.919], [-5.036, -0.889, -6.92], [-2.517, -0.889, -6.92], [-3.776, -1.78, -6.92], [-2.521, -4.449, -6.92], [-5.036, -3.56, -5.664], [-1.262, -2.671, -5.664], [-6.297, -6.23, -5.665], [-2.519, -3.562, -5.663], [-3.778, -6.231, -5.663], [-0.002, 0.0, -5.665], [-5.037, -7.122, -5.663], [-3.776, -2.669, -5.664], [-6.296, -5.34, -4.407], [-3.778, -5.34, -4.406], [-5.037, -4.449, -4.405], [-5.036, -0.89, -4.408], [-1.261, -1.78, -4.407], [-3.777, -1.78, -4.406], [-2.52, -0.888, -4.405], [-2.519, -4.449, -4.407], [-5.036, -3.561, -3.147], [-6.294, -6.231, -3.147], [-2.518, -3.561, -3.147], [-3.777, -6.231, -3.147], [-2.518, 0.0, -3.147], [-3.777, -2.67, -3.147], [0.0, 0.0, -3.147], [-1.259, -2.67, -3.147], [-3.777, -1.78, -1.888], [-5.036, -4.451, -1.888], [-1.259, -1.78, -1.888], [-2.518, -4.451, -1.888], [-3.777, -5.341, -1.888], [-2.518, -0.89, -1.888], [-6.294, -5.341, -1.888], [-5.036, -0.89, -1.888], [-2.518, 0.0, -0.629], [-3.777, -2.67, -0.629], [0.0, 0.0, -0.629], [-1.259, -2.67, -0.629], [-2.518, -3.561, -0.629], [-3.777, -6.231, -0.629], [-5.036, -3.561, -0.629], [-6.294, -6.231, -0.629], [-3.777, -5.341, 0.629], [-2.518, -0.89, 0.629], [-6.294, -5.341, 0.629], [-5.036, -0.89, 0.629], [-1.259, -1.78, 0.629], [-2.518, -4.451, 0.629], [-3.777, -1.78, 0.629], [-5.036, -4.451, 0.629], [-2.518, -3.561, 1.888], [-3.777, -6.231, 1.888], [-5.036, -3.561, 1.888], [-6.294, -6.231, 1.888], [0.0, 0.0, 1.888], [-1.259, -2.67, 1.888], [-2.518, 0.0, 1.888], [-3.777, -2.67, 1.888], [-1.259, -1.78, 3.147], [-2.518, -4.451, 3.147], [-3.777, -1.78, 3.147], [-5.036, -4.451, 3.147], [-6.294, -5.341, 3.147], [-5.036, -0.89, 3.147], [-3.777, -5.341, 3.147], [-2.518, -0.89, 3.147], [-3.778, -2.671, 4.404], [-2.521, -3.563, 4.407], [-1.263, -2.672, 4.404], [-6.295, -6.233, 4.405], [-5.038, -3.561, 4.408], [-3.778, -6.234, 4.405], [-5.037, -7.125, 4.407], [-2.519, -7.123, 4.407], [-1.262, -1.784, 5.663], [-3.779, -1.784, 5.663], [-6.295, -5.344, 5.664], [-2.52, -4.456, 5.663], [-2.52, -0.893, 5.665], [-5.038, -4.452, 5.663], [-5.038, -0.893, 5.663], [-3.781, -5.343, 5.661], [-1.265, -2.668, 6.924], [-5.038, -7.119, 6.918], [-3.779, -2.67, 6.921], [-2.521, -3.562, 6.917], [-0.003, -0.001, 6.918], [-6.298, -6.23, 6.922], [-5.04, -3.558, 6.916], [-3.779, -6.228, 6.921], [-2.524, -0.891, 8.178], [-5.037, -0.887, 8.181], [-1.262, -1.77, 8.18], [-3.781, -1.774, 8.178], [-6.297, -5.332, 8.176], [-2.522, -4.452, 8.179], [-3.782, -5.332, 8.182], [-5.04, -4.448, 8.178], [-5.04, -7.092, 9.398], [-3.779, -6.248, 9.405], [-2.523, -7.1, 9.414], [-6.301, -6.245, 9.402], [-3.781, -2.689, 9.403], [-1.262, -2.686, 9.406], [-2.52, -3.537, 9.406], [-5.04, -3.538, 9.409], [-6.292, -5.656, 10.327], [-5.039, -0.558, 10.342], [-1.255, -2.097, 10.335], [-3.782, -2.102, 10.333], [-2.515, -4.123, 10.34], [-2.532, -0.552, 10.344], [-5.036, -4.127, 10.337], [-3.794, -5.662, 10.348], [-3.639, -4.836, 12.367], [-2.404, -1.385, 12.378], [-6.052, -5.963, 13.065], [-4.824, -2.394, 13.093], [-3.459, -6.986, 13.996], [-2.176, -3.453, 14.044], [-4.629, -4.479, 14.731], [-3.37, -0.911, 14.725], [-0.701, -1.971, 15.738], [-1.955, -5.56, 15.734], [-3.119, -3.044, 16.594], [-4.376, -6.604, 16.586], [-5.545, -4.091, 17.457], [-4.278, -0.535, 17.465], [-2.904, -5.153, 18.327], [-1.646, -1.588, 18.328], [-4.046, -2.646, 19.2], [-5.304, -6.199, 19.197], [-1.434, -3.697, 20.066], [-0.173, -0.138, 20.066], [-3.853, -4.754, 20.926], [-2.599, -1.187, 20.92]]}, "structure_relaxed_in_r2scan": {"lattice_angstrom": [[-5.035, 0.0, 0.0], [-2.518, -7.121, 0.0], [3.095, 3.245, 36.834]], "species": ["Nb", "Nb", "Pd", "Pd", "Pd", "Pd", "Pd", "Pd", "H", "H", "H", "H", "H", "H", "H", "H", "C", "C", "C", "C", "C", "C", "C", "C", "C", "C", "C", "C", "C", "C", "C", "C", "C", "C", "C", "C", "C", "C", "C", "C", "C", "C", "C", "C", "C", "C", "C", "C", "C", "C", "C", "C", "C", "C", "C", "C", "C", "C", "C", "C", "C", "C", "C", "C", "C", "C", "C", "C", "C", "C", "C", "C", "C", "C", "C", "C", "C", "C", "C", "C", "C", "C", "C", "C", "C", "C", "C", "C", "C", "C", "C", "C", "C", "C", "C", "C", "C", "C", "C", "C", "C", "C", "C", "C", "C", "C", "C", "C", "C", "C", "C", "C", "C", "C", "C", "C", "C", "C", "C", "C", "C", "C", "C", "C", "C", "C", "C", "C", "C", "C", "C", "C", "C", "C", "C", "C", "C", "C", "C", "C", "C", "C", "C", "C", "H", "H", "H", "H", "H", "H", "H", "H", "Pd", "Pd", "Pd", "Pd", "Pd", "Pd", "Nb", "Nb", "Pd", "Pd", "Pd", "Pd", "Pd", "Pd", "Nb", "Nb", "Pd", "Pd", "Pd", "Pd", "Pd", "Pd"], "cartesian_positions_angstrom": [[-1.72, -1.962, -14.899], [-2.974, -5.525, -14.896], [-4.158, -3.0, -14.156], [-5.423, -6.556, -14.156], [-1.518, -4.04, -13.251], [-0.263, -0.486, -13.253], [-2.671, -1.554, -12.51], [-3.924, -5.115, -12.513], [-5.038, -0.322, -10.341], [-3.784, -2.352, -10.336], [-3.767, -5.914, -10.338], [-6.294, -5.911, -10.338], [-2.509, -3.881, -10.342], [-5.038, -3.874, -10.335], [-1.258, -2.344, -10.337], [-2.516, -0.311, -10.333], [-5.036, -0.903, -9.414], [-6.291, -5.322, -9.418], [-3.78, -1.759, -9.412], [-5.033, -4.466, -9.412], [-2.513, -4.467, -9.416], [-1.257, -1.758, -9.41], [-2.518, -0.908, -9.411], [-3.773, -5.317, -9.411], [-6.293, -6.232, -8.185], [-2.519, -7.111, -8.184], [-3.78, -6.231, -8.184], [-3.773, -2.673, -8.183], [-2.518, 0.005, -8.183], [-5.034, -3.553, -8.184], [-1.259, -2.673, -8.182], [-2.516, -3.558, -8.185], [-5.036, -4.452, -6.926], [-6.292, -5.344, -6.92], [-1.26, -1.781, -6.92], [-3.775, -5.342, -6.919], [-5.038, -0.889, -6.927], [-2.521, -0.892, -6.924], [-3.78, -1.782, -6.918], [-2.514, -4.453, -6.925], [-5.033, -3.565, -5.666], [-1.258, -2.677, -5.666], [-6.296, -6.236, -5.663], [-2.517, -3.567, -5.662], [-3.78, -6.236, -5.663], [-0.001, -0.004, -5.666], [-5.038, -7.127, -5.662], [-3.775, -2.676, -5.662], [-6.294, -5.343, -4.407], [-3.778, -5.343, -4.406], [-5.037, -4.451, -4.405], [-5.036, -0.893, -4.404], [-1.257, -1.786, -4.408], [-3.776, -1.784, -4.406], [-2.517, -0.896, -4.403], [-2.52, -4.455, -4.4], [-5.036, -3.561, -3.147], [-6.294, -6.231, -3.147], [-2.518, -3.561, -3.147], [-3.777, -6.231, -3.147], [-2.518, 0.0, -3.147], [-3.777, -2.67, -3.147], [0.0, 0.0, -3.147], [-1.259, -2.67, -3.147], [-3.777, -1.78, -1.888], [-5.036, -4.451, -1.888], [-1.259, -1.78, -1.888], [-2.518, -4.451, -1.888], [-3.777, -5.341, -1.888], [-2.518, -0.89, -1.888], [-6.294, -5.341, -1.888], [-5.036, -0.89, -1.888], [-2.518, 0.0, -0.629], [-3.777, -2.67, -0.629], [0.0, 0.0, -0.629], [-1.259, -2.67, -0.629], [-2.518, -3.561, -0.629], [-3.777, -6.231, -0.629], [-5.036, -3.561, -0.629], [-6.294, -6.231, -0.629], [-3.777, -5.341, 0.629], [-2.518, -0.89, 0.629], [-6.294, -5.341, 0.629], [-5.036, -0.89, 0.629], [-1.259, -1.78, 0.629], [-2.518, -4.451, 0.629], [-3.777, -1.78, 0.629], [-5.036, -4.451, 0.629], [-2.518, -3.561, 1.888], [-3.777, -6.231, 1.888], [-5.036, -3.561, 1.888], [-6.294, -6.231, 1.888], [0.0, 0.0, 1.888], [-1.259, -2.67, 1.888], [-2.518, 0.0, 1.888], [-3.777, -2.67, 1.888], [-1.259, -1.78, 3.147], [-2.518, -4.451, 3.147], [-3.777, -1.78, 3.147], [-5.036, -4.451, 3.147], [-6.294, -5.341, 3.147], [-5.036, -0.89, 3.147], [-3.777, -5.341, 3.147], [-2.518, -0.89, 3.147], [-3.777, -2.67, 4.404], [-2.517, -3.56, 4.406], [-1.26, -2.669, 4.406], [-6.294, -6.23, 4.408], [-5.036, -3.56, 4.405], [-3.778, -6.23, 4.406], [-5.035, -7.122, 4.404], [-2.517, -7.119, 4.401], [-1.259, -1.778, 5.664], [-3.778, -1.779, 5.661], [-6.295, -5.34, 5.666], [-2.518, -4.45, 5.664], [-2.519, -0.888, 5.664], [-5.038, -4.449, 5.665], [-5.036, -0.887, 5.659], [-3.777, -5.339, 5.665], [-1.262, -2.668, 6.921], [-5.034, -7.118, 6.921], [-3.775, -2.665, 6.922], [-2.519, -3.56, 6.922], [-0.001, 0.001, 6.918], [-6.296, -6.231, 6.924], [-5.035, -3.554, 6.92], [-3.776, -6.227, 6.925], [-2.517, -0.891, 8.184], [-5.035, -0.887, 8.184], [-1.256, -1.772, 8.183], [-3.778, -1.772, 8.184], [-6.291, -5.336, 8.186], [-2.515, -4.454, 8.185], [-3.778, -5.33, 8.186], [-5.037, -4.448, 8.182], [-5.034, -7.093, 9.405], [-3.772, -6.253, 9.406], [-2.514, -7.106, 9.421], [-6.295, -6.248, 9.415], [-3.774, -2.682, 9.411], [-1.258, -2.686, 9.411], [-2.517, -3.536, 9.408], [-5.032, -3.534, 9.409], [-6.297, -5.664, 10.342], [-5.034, -0.568, 10.345], [-1.253, -2.102, 10.343], [-3.774, -2.101, 10.342], [-2.516, -4.122, 10.337], [-2.522, -0.553, 10.344], [-5.031, -4.117, 10.339], [-3.782, -5.668, 10.34], [-3.673, -4.862, 12.395], [-2.417, -1.356, 12.402], [-6.082, -5.959, 13.149], [-4.836, -2.384, 13.156], [-3.468, -6.983, 14.044], [-2.19, -3.446, 14.062], [-4.641, -4.47, 14.797], [-3.378, -0.912, 14.797], [-0.704, -1.978, 15.776], [-1.954, -5.557, 15.777], [-3.12, -3.043, 16.628], [-4.377, -6.598, 16.626], [-5.54, -4.09, 17.496], [-4.275, -0.537, 17.5], [-2.89, -5.156, 18.365], [-1.635, -1.592, 18.363], [-4.024, -2.656, 19.229], [-5.286, -6.209, 19.227], [-1.409, -3.703, 20.102], [-0.15, -0.149, 20.1], [-3.826, -4.762, 20.951], [-2.571, -1.195, 20.95]]}}, {"contact_face": "(112)", "contact_strains_percent": [3.4, -3.2], "area_angstrom2": 53.8, "formula": "C192H24Nb11Pd36", "electron_barrier_eV": 4.83, "hole_barrier_eV": 0.47, "interface_energy_J_per_m2": 0.96, "k_mesh": [6, 4, 1], "largest_force_eV_per_angstrom": 0.312, "relaxation_settled": true, "thickest_mixed_layer_angstrom": 0.0, "contact_atoms": 47, "contact_atoms_over_3.6_angstrom_from_the_semiconductors": 44, "structure_from_the_learned_potential": {"lattice_angstrom": [[5.035, 0.0, 0.0], [0.0, 10.682, 0.0], [-0.045, 0.993, 37.266]], "species": ["Pd", "Pd", "Pd", "Pd", "Pd", "Pd", "Nb", "Nb", "Nb", "Nb", "Pd", "Pd", "Pd", "Pd", "Pd", "Pd", "H", "H", "H", "H", "H", "H", "H", "H", "H", "H", "H", "H", "C", "C", "C", "C", "C", "C", "C", "C", "C", "C", "C", "C", "C", "C", "C", "C", "C", "C", "C", "C", "C", "C", "C", "C", "C", "C", "C", "C", "C", "C", "C", "C", "C", "C", "C", "C", "C", "C", "C", "C", "C", "C", "C", "C", "C", "C", "C", "C", "C", "C", "C", "C", "C", "C", "C", "C", "C", "C", "C", "C", "C", "C", "C", "C", "C", "C", "C", "C", "C", "C", "C", "C", "C", "C", "C", "C", "C", "C", "C", "C", "C", "C", "C", "C", "C", "C", "C", "C", "C", "C", "C", "C", "C", "C", "C", "C", "C", "C", "C", "C", "C", "C", "C", "C", "C", "C", "C", "C", "C", "C", "C", "C", "C", "C", "C", "C", "C", "C", "C", "C", "C", "C", "C", "C", "C", "C", "C", "C", "C", "C", "C", "C", "C", "C", "C", "C", "C", "C", "C", "C", "C", "C", "C", "C", "C", "C", "C", "C", "C", "C", "C", "C", "C", "C", "C", "C", "C", "C", "C", "C", "C", "C", "C", "C", "C", "C", "C", "C", "C", "C", "C", "C", "C", "C", "C", "C", "C", "C", "C", "C", "C", "C", "C", "C", "C", "C", "C", "C", "C", "C", "C", "C", "H", "H", "H", "H", "H", "H", "H", "H", "H", "H", "H", "H", "Pd", "Pd", "Pd", "Pd", "Pd", "Pd", "Nb", "Nb", "Nb", "Pd", "Pd", "Pd", "Pd", "Pd", "Pd", "Nb", "Nb", "Pd", "Pd", "Pd", "Pd", "Pd", "Pd", "Nb", "Nb", "Pd", "Pd", "Pd", "Pd", "Pd", "Pd"], "cartesian_positions_angstrom": [[1.014, 0.337, -15.377], [1.014, 5.678, -15.371], [3.58, 7.013, -15.363], [3.558, 1.676, -15.39], [3.578, 9.684, -15.364], [3.559, 4.341, -15.387], [1.075, 3.008, -15.264], [1.095, 8.348, -15.211], [2.594, 0.344, -13.299], [2.599, 5.678, -13.297], [0.141, 1.684, -13.11], [0.135, 4.335, -13.1], [0.156, 9.684, -13.067], [0.158, 7.016, -13.055], [2.648, 8.348, -13.005], [2.624, 3.01, -13.008], [0.014, 6.802, -10.338], [2.521, 3.239, -10.341], [0.004, 3.236, -10.338], [3.792, 1.204, -10.333], [3.787, 8.331, -10.333], [1.258, 1.209, -10.337], [0.012, 10.369, -10.328], [3.784, 4.763, -10.332], [1.266, 4.768, -10.336], [1.26, 8.328, -10.335], [2.523, 6.817, -10.322], [2.516, 10.364, -10.33], [0.005, 6.21, -9.412], [2.522, 2.647, -9.416], [0.004, 2.649, -9.413], [3.782, 1.794, -9.409], [1.262, 1.796, -9.413], [3.781, 5.358, -9.41], [1.262, 8.916, -9.412], [3.78, 8.92, -9.409], [2.524, 6.212, -9.405], [0.004, 9.771, -9.409], [1.266, 5.358, -9.412], [2.52, 9.769, -9.409], [2.523, 3.559, -8.186], [3.781, 4.443, -8.184], [0.003, 7.124, -8.182], [1.264, 4.445, -8.184], [0.005, 3.561, -8.183], [3.779, 8.008, -8.181], [0.006, 0.001, -8.181], [3.78, 0.883, -8.179], [1.262, 0.888, -8.182], [2.52, 0.002, -8.183], [1.263, 8.008, -8.181], [2.522, 7.124, -8.178], [0.003, 6.229, -6.922], [1.262, 5.335, -6.923], [2.521, 9.792, -6.922], [3.781, 5.335, -6.923], [1.263, 8.899, -6.921], [3.78, 8.899, -6.92], [2.522, 2.67, -6.921], [2.521, 6.228, -6.92], [1.262, 1.779, -6.922], [3.782, 1.776, -6.92], [0.003, 2.672, -6.92], [0.004, 9.79, -6.921], [1.26, 8.011, -5.663], [0.0, 7.118, -5.664], [1.26, 4.446, -5.666], [2.52, 7.119, -5.662], [1.262, 0.892, -5.663], [3.78, 0.889, -5.66], [2.521, -0.001, -5.663], [0.005, -0.001, -5.665], [3.776, 4.45, -5.663], [2.52, 3.556, -5.662], [-0.001, 3.559, -5.662], [3.778, 8.012, -5.662], [2.522, 6.228, -4.404], [0.002, 6.228, -4.405], [1.259, 8.901, -4.404], [1.262, 5.338, -4.41], [1.259, 1.781, -4.406], [5.034, 9.792, -4.406], [2.518, 9.792, -4.405], [-0.002, 2.669, -4.405], [2.52, 2.668, -4.404], [3.776, 1.778, -4.403], [3.779, 5.338, -4.406], [3.775, 8.901, -4.405], [0.0, 7.121, -3.147], [3.777, 4.451, -3.147], [0.0, 0.0, -3.147], [3.777, 8.011, -3.147], [0.0, 3.561, -3.147], [3.777, 0.89, -3.147], [2.518, 7.121, -3.147], [1.259, 4.451, -3.147], [2.518, 0.0, -3.147], [1.259, 8.011, -3.147], [2.518, 3.561, -3.147], [1.259, 0.89, -3.147], [1.259, 8.902, -1.888], [0.0, 6.231, -1.888], [1.259, 1.78, -1.888], [0.0, 9.792, -1.888], [1.259, 5.341, -1.888], [0.0, 2.67, -1.888], [3.777, 8.902, -1.888], [2.518, 6.231, -1.888], [3.777, 1.78, -1.888], [2.518, 9.792, -1.888], [3.777, 5.341, -1.888], [2.518, 2.67, -1.888], [2.518, 0.0, -0.629], [1.259, 8.011, -0.629], [2.518, 3.561, -0.629], [1.259, 0.89, -0.629], [2.518, 7.121, -0.629], [1.259, 4.451, -0.629], [0.0, 0.0, -0.629], [3.777, 8.011, -0.629], [0.0, 3.561, -0.629], [3.777, 0.89, -0.629], [0.0, 7.121, -0.629], [3.777, 4.451, -0.629], [3.777, 1.78, 0.629], [2.518, 9.792, 0.629], [3.777, 5.341, 0.629], [2.518, 2.67, 0.629], [3.777, 8.902, 0.629], [2.518, 6.231, 0.629], [1.259, 1.78, 0.629], [0.0, 9.792, 0.629], [1.259, 5.341, 0.629], [0.0, 2.67, 0.629], [1.259, 8.902, 0.629], [0.0, 6.231, 0.629], [0.0, 3.561, 1.888], [3.777, 0.89, 1.888], [0.0, 7.121, 1.888], [3.777, 4.451, 1.888], [0.0, 0.0, 1.888], [3.777, 8.011, 1.888], [2.518, 3.561, 1.888], [1.259, 0.89, 1.888], [2.518, 7.121, 1.888], [1.259, 4.451, 1.888], [2.518, 0.0, 1.888], [1.259, 8.011, 1.888], [1.259, 5.341, 3.147], [0.0, 2.67, 3.147], [1.259, 8.902, 3.147], [0.0, 6.231, 3.147], [1.259, 1.78, 3.147], [0.0, 9.792, 3.147], [3.777, 5.341, 3.147], [2.518, 2.67, 3.147], [3.777, 8.902, 3.147], [2.518, 6.231, 3.147], [3.777, 1.78, 3.147], [2.518, 9.792, 3.147], [3.777, 0.891, 4.403], [1.259, 4.449, 4.406], [1.259, 0.893, 4.404], [3.776, 8.011, 4.406], [5.037, 0.004, 4.403], [3.776, 4.451, 4.407], [1.258, 8.012, 4.407], [2.517, 0.003, 4.404], [5.034, 3.559, 4.406], [2.517, 7.123, 4.404], [-0.0, 7.122, 4.404], [2.519, 3.558, 4.407], [5.037, 9.795, 5.658], [3.774, 1.778, 5.662], [3.778, 8.904, 5.661], [1.256, 1.78, 5.662], [1.259, 5.338, 5.666], [-0.004, 2.67, 5.664], [2.516, 6.233, 5.662], [2.519, 9.793, 5.659], [3.776, 5.342, 5.664], [1.26, 8.904, 5.662], [0.001, 6.232, 5.663], [2.515, 2.669, 5.664], [-0.002, 0.0, 6.916], [2.516, 10.681, 6.917], [2.519, 7.12, 6.921], [3.776, 8.015, 6.918], [5.036, 7.121, 6.92], [-0.003, 3.559, 6.923], [1.257, 0.892, 6.917], [3.774, 0.891, 6.918], [2.516, 3.561, 6.921], [1.261, 8.014, 6.918], [1.255, 4.45, 6.925], [3.775, 4.452, 6.922], [-0.004, 9.79, 8.174], [3.774, 8.908, 8.177], [1.256, 8.909, 8.175], [2.516, 9.79, 8.177], [3.779, 1.783, 8.177], [2.516, 6.225, 8.179], [1.259, 1.782, 8.178], [5.035, 6.225, 8.181], [0.001, 2.667, 8.182], [1.258, 5.343, 8.184], [2.519, 2.666, 8.181], [3.775, 5.344, 8.182], [5.036, 0.019, 9.401], [1.256, 7.994, 9.4], [3.772, 7.991, 9.399], [2.517, 0.02, 9.407], [3.777, 0.87, 9.405], [1.26, 0.871, 9.405], [2.513, 7.14, 9.402], [-0.003, 7.142, 9.406], [3.777, 4.432, 9.413], [1.259, 4.432, 9.414], [5.035, 3.577, 9.414], [2.518, 3.577, 9.415], [0.011, 10.103, 10.324], [1.265, 8.587, 10.323], [3.762, 8.594, 10.315], [3.77, 1.459, 10.33], [2.512, 10.106, 10.331], [5.039, 2.978, 10.331], [3.779, 5.028, 10.332], [1.258, 1.458, 10.33], [2.508, 6.554, 10.33], [0.001, 6.548, 10.336], [1.264, 5.025, 10.34], [2.522, 2.98, 10.342], [4.767, 6.719, 12.796], [4.754, 1.291, 12.806], [2.219, 10.666, 12.83], [2.226, 8.011, 12.853], [2.212, 2.643, 12.887], [2.215, 5.361, 12.9], [4.805, 9.343, 13.083], [1.274, 1.347, 14.969], [1.273, 6.652, 14.98], [3.805, 5.335, 15.11], [3.799, 2.669, 15.109], [1.278, 3.998, 15.027], [3.814, 10.673, 15.148], [3.82, 8.011, 15.152], [1.348, 9.343, 15.138], [2.919, 9.34, 17.447], [2.856, 3.999, 17.301], [2.874, 1.333, 17.366], [2.877, 6.668, 17.368], [0.366, 2.667, 17.335], [0.39, 8.003, 17.382], [0.388, 10.68, 17.378], [0.367, 5.334, 17.337], [4.425, 6.661, 19.578], [4.424, 1.336, 19.574], [4.483, 9.342, 19.657], [4.449, 4.0, 19.612], [1.931, 10.676, 19.661], [1.913, 5.331, 19.627], [1.931, 8.007, 19.664], [1.911, 2.671, 19.627]]}, "structure_relaxed_in_r2scan": {"lattice_angstrom": [[5.035, 0.0, 0.0], [0.0, 10.682, 0.0], [-0.027, 0.995, 37.349]], "species": ["Pd", "Pd", "Pd", "Pd", "Pd", "Pd", "Nb", "Nb", "Nb", "Nb", "Pd", "Pd", "Pd", "Pd", "Pd", "Pd", "H", "H", "H", "H", "H", "H", "H", "H", "H", "H", "H", "H", "C", "C", "C", "C", "C", "C", "C", "C", "C", "C", "C", "C", "C", "C", "C", "C", "C", "C", "C", "C", "C", "C", "C", "C", "C", "C", "C", "C", "C", "C", "C", "C", "C", "C", "C", "C", "C", "C", "C", "C", "C", "C", "C", "C", "C", "C", "C", "C", "C", "C", "C", "C", "C", "C", "C", "C", "C", "C", "C", "C", "C", "C", "C", "C", "C", "C", "C", "C", "C", "C", "C", "C", "C", "C", "C", "C", "C", "C", "C", "C", "C", "C", "C", "C", "C", "C", "C", "C", "C", "C", "C", "C", "C", "C", "C", "C", "C", "C", "C", "C", "C", "C", "C", "C", "C", "C", "C", "C", "C", "C", "C", "C", "C", "C", "C", "C", "C", "C", "C", "C", "C", "C", "C", "C", "C", "C", "C", "C", "C", "C", "C", "C", "C", "C", "C", "C", "C", "C", "C", "C", "C", "C", "C", "C", "C", "C", "C", "C", "C", "C", "C", "C", "C", "C", "C", "C", "C", "C", "C", "C", "C", "C", "C", "C", "C", "C", "C", "C", "C", "C", "C", "C", "C", "C", "C", "C", "C", "C", "C", "C", "C", "C", "C", "C", "C", "C", "C", "C", "C", "C", "C", "C", "H", "H", "H", "H", "H", "H", "H", "H", "H", "H", "H", "H", "Pd", "Pd", "Pd", "Pd", "Pd", "Pd", "Nb", "Nb", "Nb", "Pd", "Pd", "Pd", "Pd", "Pd", "Pd", "Nb", "Nb", "Pd", "Pd", "Pd", "Pd", "Pd", "Pd", "Nb", "Nb", "Pd", "Pd", "Pd", "Pd", "Pd", "Pd"], "cartesian_positions_angstrom": [[1.02, 0.341, -15.421], [1.022, 5.683, -15.418], [3.552, 7.022, -15.39], [3.534, 1.685, -15.425], [3.55, 9.684, -15.391], [3.536, 4.34, -15.424], [1.065, 3.012, -15.329], [1.094, 8.353, -15.274], [2.617, 0.347, -13.327], [2.619, 5.677, -13.325], [0.144, 1.695, -13.166], [0.144, 4.328, -13.162], [0.168, 9.675, -13.139], [0.167, 7.032, -13.137], [2.627, 8.351, -13.017], [2.603, 3.014, -13.048], [0.004, 6.794, -10.341], [2.512, 3.238, -10.349], [0.007, 3.239, -10.342], [3.782, 1.218, -10.338], [3.776, 8.341, -10.334], [1.254, 1.222, -10.342], [0.002, 10.361, -10.346], [3.785, 4.757, -10.343], [1.254, 4.759, -10.338], [1.258, 8.34, -10.332], [2.519, 6.799, -10.329], [2.514, 10.363, -10.343], [0.002, 6.208, -9.415], [2.517, 2.655, -9.421], [0.001, 2.657, -9.417], [3.777, 1.806, -9.414], [1.258, 1.804, -9.416], [3.78, 5.352, -9.422], [1.257, 8.925, -9.41], [3.776, 8.928, -9.41], [2.52, 6.204, -9.409], [-0.0, 9.779, -9.416], [1.26, 5.353, -9.418], [2.515, 9.777, -9.414], [2.518, 3.563, -8.19], [3.777, 4.447, -8.186], [0.0, 7.125, -8.189], [1.261, 4.448, -8.185], [0.002, 3.567, -8.189], [3.777, 8.01, -8.185], [-0.001, 0.005, -8.185], [3.777, 0.888, -8.19], [1.257, 0.89, -8.19], [2.517, 0.006, -8.187], [1.258, 8.01, -8.185], [2.517, 7.127, -8.184], [-0.001, 6.234, -6.926], [1.257, 5.342, -6.924], [2.519, 9.797, -6.924], [3.778, 5.342, -6.925], [1.262, 8.905, -6.924], [3.775, 8.902, -6.922], [2.519, 2.672, -6.926], [2.518, 6.23, -6.925], [1.258, 1.782, -6.925], [3.778, 1.781, -6.927], [-0.0, 2.674, -6.927], [-0.0, 9.791, -6.924], [1.258, 8.013, -5.667], [0.0, 7.121, -5.666], [1.258, 4.451, -5.666], [2.516, 7.122, -5.67], [1.261, 0.893, -5.666], [3.78, 0.889, -5.67], [2.519, 0.002, -5.665], [0.005, 0.0, -5.667], [3.773, 4.453, -5.666], [2.516, 3.559, -5.667], [-0.003, 3.562, -5.667], [3.776, 8.009, -5.665], [2.519, 6.236, -4.409], [0.004, 6.234, -4.406], [1.257, 8.901, -4.407], [1.262, 5.341, -4.407], [1.256, 1.78, -4.405], [5.033, 9.793, -4.407], [2.516, 9.794, -4.407], [-0.001, 2.673, -4.407], [2.516, 2.67, -4.407], [3.776, 1.779, -4.409], [3.779, 5.344, -4.406], [3.774, 8.901, -4.408], [0.0, 7.121, -3.147], [3.777, 4.451, -3.147], [0.0, 0.0, -3.147], [3.777, 8.011, -3.147], [0.0, 3.561, -3.147], [3.777, 0.89, -3.147], [2.518, 7.121, -3.147], [1.259, 4.451, -3.147], [2.518, 0.0, -3.147], [1.259, 8.011, -3.147], [2.518, 3.561, -3.147], [1.259, 0.89, -3.147], [1.259, 8.902, -1.888], [0.0, 6.231, -1.888], [1.259, 1.78, -1.888], [0.0, 9.792, -1.888], [1.259, 5.341, -1.888], [0.0, 2.67, -1.888], [3.777, 8.902, -1.888], [2.518, 6.231, -1.888], [3.777, 1.78, -1.888], [2.518, 9.792, -1.888], [3.777, 5.341, -1.888], [2.518, 2.67, -1.888], [2.518, 0.0, -0.629], [1.259, 8.011, -0.629], [2.518, 3.561, -0.629], [1.259, 0.89, -0.629], [2.518, 7.121, -0.629], [1.259, 4.451, -0.629], [0.0, 0.0, -0.629], [3.777, 8.011, -0.629], [0.0, 3.561, -0.629], [3.777, 0.89, -0.629], [0.0, 7.121, -0.629], [3.777, 4.451, -0.629], [3.777, 1.78, 0.629], [2.518, 9.792, 0.629], [3.777, 5.341, 0.629], [2.518, 2.67, 0.629], [3.777, 8.902, 0.629], [2.518, 6.231, 0.629], [1.259, 1.78, 0.629], [0.0, 9.792, 0.629], [1.259, 5.341, 0.629], [0.0, 2.67, 0.629], [1.259, 8.902, 0.629], [0.0, 6.231, 0.629], [0.0, 3.561, 1.888], [3.777, 0.89, 1.888], [0.0, 7.121, 1.888], [3.777, 4.451, 1.888], [0.0, 0.0, 1.888], [3.777, 8.011, 1.888], [2.518, 3.561, 1.888], [1.259, 0.89, 1.888], [2.518, 7.121, 1.888], [1.259, 4.451, 1.888], [2.518, 0.0, 1.888], [1.259, 8.011, 1.888], [1.259, 5.341, 3.147], [0.0, 2.67, 3.147], [1.259, 8.902, 3.147], [0.0, 6.231, 3.147], [1.259, 1.78, 3.147], [0.0, 9.792, 3.147], [3.777, 5.341, 3.147], [2.518, 2.67, 3.147], [3.777, 8.902, 3.147], [2.518, 6.231, 3.147], [3.777, 1.78, 3.147], [2.518, 9.792, 3.147], [3.777, 0.893, 4.41], [1.259, 4.451, 4.407], [1.261, 0.893, 4.409], [3.775, 8.013, 4.406], [5.037, -0.0, 4.407], [3.777, 4.452, 4.409], [1.258, 8.013, 4.408], [2.519, -0.002, 4.408], [5.036, 3.558, 4.408], [2.517, 7.12, 4.406], [-0.002, 7.12, 4.408], [2.519, 3.558, 4.409], [5.038, 9.793, 5.668], [3.774, 1.782, 5.671], [3.781, 8.9, 5.667], [1.256, 1.785, 5.668], [1.259, 5.338, 5.669], [-0.004, 2.673, 5.671], [2.517, 6.229, 5.665], [2.521, 9.79, 5.668], [3.777, 5.342, 5.669], [1.26, 8.899, 5.671], [0.002, 6.229, 5.667], [2.516, 2.673, 5.673], [-0.0, 0.004, 6.924], [2.516, 10.682, 6.926], [2.522, 7.116, 6.925], [3.779, 8.011, 6.927], [5.037, 7.119, 6.924], [-0.004, 3.563, 6.929], [1.259, 0.894, 6.925], [3.774, 0.891, 6.928], [2.518, 3.564, 6.93], [1.262, 8.007, 6.928], [1.257, 4.45, 6.929], [3.776, 4.455, 6.93], [-0.003, 9.793, 8.186], [3.774, 8.908, 8.186], [1.255, 8.91, 8.183], [2.515, 9.791, 8.19], [3.781, 1.789, 8.188], [2.518, 6.223, 8.188], [1.263, 1.785, 8.189], [5.036, 6.226, 8.188], [0.006, 2.669, 8.19], [1.258, 5.341, 8.192], [2.52, 2.667, 8.19], [3.778, 5.343, 8.194], [5.037, 0.03, 9.405], [1.257, 7.989, 9.402], [3.773, 7.988, 9.406], [2.518, 0.026, 9.413], [3.776, 0.877, 9.416], [1.261, 0.878, 9.416], [2.514, 7.137, 9.412], [-0.002, 7.139, 9.413], [3.778, 4.428, 9.424], [1.263, 4.426, 9.421], [5.038, 3.577, 9.425], [2.522, 3.573, 9.424], [0.008, 10.126, 10.334], [1.266, 8.57, 10.331], [3.766, 8.574, 10.334], [3.777, 1.462, 10.343], [2.515, 10.126, 10.345], [5.041, 2.988, 10.347], [3.78, 5.02, 10.345], [1.262, 1.459, 10.344], [2.514, 6.557, 10.339], [-0.001, 6.556, 10.344], [1.261, 5.014, 10.347], [2.514, 2.984, 10.352], [4.759, 6.73, 12.85], [4.759, 1.294, 12.852], [2.205, 10.685, 12.92], [2.204, 8.017, 12.93], [2.221, 2.66, 12.952], [2.22, 5.359, 12.955], [4.791, 9.351, 13.14], [1.271, 1.382, 15.052], [1.27, 6.636, 15.055], [3.792, 5.345, 15.165], [3.79, 2.672, 15.165], [1.28, 4.008, 15.106], [3.832, 10.682, 15.189], [3.834, 8.016, 15.192], [1.336, 9.351, 15.219], [2.915, 9.348, 17.476], [2.836, 4.007, 17.322], [2.865, 1.334, 17.407], [2.866, 6.68, 17.409], [0.355, 2.672, 17.388], [0.364, 8.01, 17.452], [0.362, 10.687, 17.452], [0.357, 5.343, 17.389], [4.449, 6.668, 19.636], [4.448, 1.348, 19.635], [4.499, 9.348, 19.725], [4.464, 4.008, 19.662], [1.964, 10.68, 19.696], [1.931, 5.335, 19.666], [1.965, 8.016, 19.698], [1.93, 2.68, 19.664]]}}], "notes_on_the_results": {"notes": ["at hole barriers under 0.59 eV the Fermi level is inside r²SCAN's own valence band, whose holes may hold the barrier up", "the search could add or remove atoms at the chemical potentials given, as if from a reservoir, and the interface energy includes what that gained; had the two crystals been their only source, with pure elements left over, the same cells would give 1.13 J/m², or less if those elements reacted in turn"]}, "run_times": ["structure search with the learned potential PET-MAD, 6 runs (174 to 263 atoms): 1,281 to 2,329 s each on 16 vCPUs (AMD EPYC).", "r²SCAN relaxation in our DFT code, 4 runs (174 to 263 atoms): 304 to 733 s each on 16 vCPUs (AMD EPYC, Intel Xeon).", "r²SCAN single point in our DFT code, 4 runs (174 to 263 atoms): 363 to 1,820 s each on 16 vCPUs (AMD EPYC)."]}